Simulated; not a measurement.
{"formula": "NbFe4Zn", "space_group": "F-43m", "property": "plasma frequency and Fermi velocity", "method": {"name": "r²SCAN", "program": "The DFT code and BoltzTraP2 26.3.1", "known_error": "In our tests on 28 metals, its plasma frequencies missed the measured ones by 13% in the median and were mostly too high, most of all in the magnets Fe and FeSn, at 1.7 and 2.6 times the measured."}, "notes": ["BoltzTraP2 interpolated the bands from 104 irreducible k-points. The sums over the Fermi surface are at 300 K, without spin–orbit coupling. The plasma frequency is Drude's, unscreened. All electrons are taken to have one mean free path λ, which isn't calculated. Correlations that make electrons heavier are left out.", "These are the figures of the magnetic order that is given, and can change much with that order.", "The remaining notes are on the crystal's structure and ground state.", "r²SCAN puts the magnetic metals Cr, Fe and Co too low in energy beside many of their compounds, so one that has been made can seem unstable, most of all where that element is among its competing phases.", "r²SCAN can give a metal moments that are too large, or that the real one lacks, and can choose the wrong order."], "values": {"plasma_frequency_eV": 2.95, "rms_fermi_velocity_1e5_m_per_s": 3.32, "resistivity_times_mean_free_path_1e-16_ohm_m2": 21.3, "spin_polarisation_of_current_percent": 44}, "structure": {"cell": {"a": 6.761}, "sites": [["Nb", "4a", 0, 0, 0], ["Fe", "16e", 0.6243, 0.6243, 0.6243], ["Zn", "4c", 0.25, 0.25, 0.25]], "relaxed_in": "r²SCAN", "starting_structure": "a calculated one from the Open Quantum Materials Database"}, "ground_state": {"method": "r²SCAN", "program": "dft", "energy_above_hull_meV_per_atom": 71, "magnetic_order": "ferrimagnetic"}, "notes_on_the_results": {"notes": ["The mean plasma frequency is 2.50 eV for the majority spin and 1.57 eV for the minority spin, which add in squares. In these sums the two spins have 0.27 and 0.12 states per eV and atom, with root-mean-square velocities of 3.36 and 3.22 × 10⁵ m/s. With one relaxation time, the current's spin polarisation is 44%, in favour of the majority spin."]}, "run_times": {"this_property": ["r²SCAN single point with band energies, 2 runs (6 atoms, 11×11×11 k-mesh, spin-polarised): 21 s (bands at 45 k-points) and 28 s (bands at 104 k-points) on 4 vCPUs (AMD EPYC).", "r²SCAN single point with band energies (6 atoms, 11×11×11 k-mesh, bands at 320 k-points, spin-polarised): 17 s on 16 vCPUs (AMD EPYC).", "BoltzTraP2, band interpolation and Boltzmann transport, 2 runs (6 atoms, 10 bands): 6 s (45 irreducible k-points) and 7 s (104 irreducible k-points) on 4 vCPUs (Intel Xeon).", "Together these used 8.7 vCPU-minutes."]}}